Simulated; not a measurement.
{"title": "HI replacing NH₂ on (*N)₂(*NH)Si(NH₂), on β-Si₃N₄(0001) with 6.0 NH₂ and 6.0 NH per nm²", "sort": "exchange of an end group", "process": "chemical etching, by neutral molecules or atoms in a vacuum, with no ions, light or solvent", "equation": "(*N)₂(*NH)Si(NH₂) + HI(g) → (*N)₂(*NH)SiI + NH₃(g)", "notation": "A star marks an atom that is bound to the rest of the solid, a dot a dangling bond, and (g) one molecule or atom in the gas.", "surface": "β-Si₃N₄(0001) with 6.0 NH₂ and 6.0 NH per nm².", "molecules": ["HI, hydrogen iodide"], "series": [{"series": "A molecule breaks one of a surface atom's bonds (the proton's relay: none; the surface: β-Si₃N₄(0001) with 6.0 NH₂ and 6.0 NH per nm²; the site: 1; the bond: to NH₂; the atom's end groups: (NH₂); the atom's bonds to the solid: 3)", "what_changes": "the etchant", "here": "HI"}], "method": {"slab": "The slab was cut from the bulk crystal, with five atomic planes. Its lowest layers are held at the bulk's places, and their cut bonds are capped with H. Its top was annealed with the learned potential PET-MAD-S 1.6, and r²SCAN+rVV10 then chose among several forms. For this record DFT relaxed all but the 60 held atoms of the slab's 159 (Si₄₅N₆₉H₄₅), in a periodic cell of 13.16 by 13.16 Å at 120° (1.50 nm²) that is 25 Å high.", "dft": "Plane-wave PAW DFT, with a cutoff of 510 eV (around which the plane waves fade out), the Γ point alone, Gaussian smearing of 0.01 eV and a dipole correction. Each gas is one molecule in a box, at the same cutoff. Structures were converged on r²SCAN+rVV10's own forces, to 0.03 eV/Å unless a doubt says otherwise, by our optimiser, in which a learned potential only chooses the next point. Each energy is then a single point with a search for lower electronic states, magnetic ones included. The values in HSE06-D3(BJ), rev-vdW-DF2, RPBE and ωB97M-V are such single points on r²SCAN+rVV10's structures, and not those methods' own minima or saddles. RPBE has no dispersion term, so can put a state that dispersion binds, as it does a large adsorbed molecule, far too high.", "search": "Paths were searched with the potential PET-MAD (PET-MAD-S 1.6, learned from r²SCAN without spin), with D3(BJ) added. From 1 choice of reacting atoms it relaxed 151 poses with the bonds half made, tried to climb from 1 of them to saddles, and drove the bonds from 16 other starts, and found 17 paths, repeats included. 4 of the lowest paths were then tried in DFT. The record gives one that runs downhill from the gas if there is one, and otherwise the lowest, preferring those without side reactions. Each saddle has a negative curvature in DFT, and was followed down on both sides. A lower path, or another reaction altogether, may exist. Any barrier between the gas and the path's start wasn't searched for in DFT. Beside those counts, a second search from 22 new starts, with another learned potential, offered DFT two further paths. The lowest product was also sought by a second search, from new starts. Adsorbed forms were then sought again, by 226 relaxations on PET-MAD, this time also keeping those in which a proton passes to a base. Some began on the nearby NH₂ groups, which was only tried for hydrogen halides. DFT relaxed 1 of the new forms.", "clusters": "A value “on a cluster” is the slab's in ωB97M-V, plus the named method's less ωB97M-V's on H9IN4Si, which is cut from each structure around the reacting atoms, with H on its 5 cut bonds. A gas is its own cluster. Those runs are the DFT code's, all-electron and scalar-relativistic, with the functionals in x2c-TZVPPall with added diffuse functions, and with no counterpoise correction. CCSD(T) is on restricted Hartree–Fock orbitals, with a frozen core and frozen natural orbitals, in x2c-TZVPPall, and MP2 adds the step to x2c-QZVPPall with diffuse functions, without extrapolating. Whatever the cluster leaves out, such as most of a molecule's binding by dispersion, stays the hybrid's. As a test of the cut, the change from r²SCAN+rVV10 to ωB97M-V in the reaction energy differs by 0.06 eV between cluster and slab, or 19% of that value.", "zero_point_terms": "They are harmonic, from the vibrations of 10 atoms at and around the reacting bonds, with all the others held.", "warnings": "The optimiser's points go through the program's interface for dynamics, which can warn of a trajectory's energy whenever the search jumps to an unrelated structure. A real change of electronic state at a given structure shows against its single point, and is then listed as a doubt."}, "known_errors": ["Where 17 saddles from the same search were set against experiments, mostly for small molecules on silicon and metals, r²SCAN+rVV10's energy from the gas was off by 0.38 eV on average (70% of their mean size), and too low in 16. Against seven measured activation energies of eliminations from silanes, halodisilanes and germanes in the gas, r²SCAN+rVV10 with zero-point terms was off by 0.18 eV on average (8%), and missed our mark on the changes between like reactions (0.28 eV off, or about 100% of their mean size). On those molecules ωB97M-V (7%) and CCSD(T) (5%) met our marks. The highest step of one atom's removal didn't predict the measured activation energies of eight whole etches of Si and SiO₂, and missed our mark. Three of those, all by halogens or their atoms, had a stage for which no path to a stable product was found, and the other five were off by 0.8 eV on average (about 80%).", "In a random 44 steps with a whole barrier, a harder search from another seed moved that by a mean 0.04 eV (3%), and lowered no highest saddle by over 0.05 eV, but in two it found only a barrier 0.3 or 0.5 eV (5 or 48%) higher. Of eight with a partial or stray path, it lowered one by 1.05 eV (75% of those barriers' mean). Of 11 with no barrier, it gave a saddle in one. ", "Energies are electronic ones, extrapolated to no smearing, with no zero-point, thermal or entropy terms and no spin–orbit coupling. They hold for this slab and coverage, and the slab's size wasn't varied for this case.", "A lower adsorbed form may still lie nearby. "], "doubts": ["The crystal's own narrow channels run straight through the slab, to its held back.", "Some of these results are doubtful; see the notes after them."], "reacting_bonds": {"mechanism_searched": "The reacting Si atom gains I, and the N atom from which it parts gains H.", "site_and_mechanism": "directly", "bonds_to_form": ["Si85–I160", "N133–H161"], "bonds_to_break": ["I160–H161", "Si85–N133"]}, "outcome": "One saddle was found on the path.", "values": [{"quantity": "barrier, for a later part of the step", "definition": "The energy of the saddle less that of the path's start.", "eV": {"r²SCAN+rVV10": 1.94, "CCSD(T) on a cluster": 2.02, "HSE06-D3(BJ)": 2.04, "rev-vdW-DF2": 1.79, "RPBE": 1.84, "ωB97M-V": 1.9}, "agreement": "The slab's 4 methods with dispersion span 0.25 eV, or 13% of r²SCAN+rVV10's value.", "zero_point_term_to_add_eV": {"r²SCAN+rVV10": -0.04}}, {"quantity": "saddle's energy from the gas, for a later part of the step", "definition": "The energy of the saddle less that of the reactants apart. It's negative where the saddle lies below the gas's level.", "eV": {"r²SCAN+rVV10": 0.67, "CCSD(T) on a cluster": 0.95, "HSE06-D3(BJ)": 0.65, "rev-vdW-DF2": 0.67, "RPBE": 1.06, "ωB97M-V": 0.74}, "agreement": "The slab's 4 methods with dispersion agree on the sign, and span 0.09 eV, or 13% of r²SCAN+rVV10's value. RPBE, without dispersion, has the same sign as r²SCAN+rVV10.", "zero_point_term_to_add_eV": {"r²SCAN+rVV10": 0.15}}, {"quantity": "reverse barrier, for a part of the step", "definition": "The energy of the saddle less that of the path's end.", "eV": {"r²SCAN+rVV10": 1.28, "CCSD(T) on a cluster": 1.53, "HSE06-D3(BJ)": 1.42, "rev-vdW-DF2": 1.22, "RPBE": 1.34, "ωB97M-V": 1.35}, "agreement": "The slab's 4 methods with dispersion span 0.20 eV, or 16% of r²SCAN+rVV10's value.", "zero_point_term_to_add_eV": {"r²SCAN+rVV10": 0.02}}, {"quantity": "adsorption energy", "definition": "The energy of the path's start less that of the reactants apart. It's negative where the gas binds, and includes a proton's move to a base. Only places near the reacting sites were searched.", "eV": {"r²SCAN+rVV10": -1.26, "CCSD(T) on a cluster": -1.07, "HSE06-D3(BJ)": -1.38, "rev-vdW-DF2": -1.12, "RPBE": -0.78, "ωB97M-V": -1.16}, "agreement": "The slab's 4 methods with dispersion agree on the sign, and span 0.26 eV, or 21% of r²SCAN+rVV10's value. RPBE, without dispersion, has the same sign as r²SCAN+rVV10.", "zero_point_term_to_add_eV": {"r²SCAN+rVV10": 0.19}}, {"quantity": "reaction energy", "definition": "The energy of the products apart less that of the reactants apart. It's negative where the step releases energy. The surface after was relaxed from this path's end, and may not be in its lowest form.", "eV": {"r²SCAN+rVV10": -0.32, "CCSD(T) on a cluster": -0.3, "HSE06-D3(BJ)": -0.48, "rev-vdW-DF2": -0.29, "RPBE": -0.26, "ωB97M-V": -0.33}, "agreement": "The slab's 4 methods with dispersion agree on the sign, and span 0.19 eV, or 59% of r²SCAN+rVV10's value. RPBE, without dispersion, has the same sign as r²SCAN+rVV10.", "zero_point_term_to_add_eV": {"r²SCAN+rVV10": 0.07}}, {"quantity": "reaction energy before anything leaves", "definition": "The energy of the path's end less that of the reactants apart.", "eV": {"r²SCAN+rVV10": -0.61, "CCSD(T) on a cluster": -0.58, "HSE06-D3(BJ)": -0.76, "rev-vdW-DF2": -0.54, "RPBE": -0.28, "ωB97M-V": -0.61}, "agreement": "The slab's 4 methods with dispersion agree on the sign, and span 0.22 eV, or 36% of r²SCAN+rVV10's value. RPBE, without dispersion, has the same sign as r²SCAN+rVV10.", "zero_point_term_to_add_eV": {"r²SCAN+rVV10": 0.13}}, {"quantity": "desorption energy of what leaves", "definition": "The energy of the products apart less that of the path's end. It includes the surface's relaxation afterwards, and no barrier to it was searched for.", "eV": {"r²SCAN+rVV10": 0.29, "CCSD(T) on a cluster": 0.28, "HSE06-D3(BJ)": 0.28, "rev-vdW-DF2": 0.26, "RPBE": 0.02, "ωB97M-V": 0.28}, "agreement": "The slab's 4 methods with dispersion agree on the sign, and span 0.03 eV, or 10% of r²SCAN+rVV10's value.", "zero_point_term_to_add_eV": {"r²SCAN+rVV10": -0.06}}], "rate_constants": {"about": "log₁₀ of rates in s⁻¹ over one saddle at one site, by harmonic transition-state theory. Each takes its method's energies, and r²SCAN+rVV10's quantum vibrations of the atoms that the zero-point terms cover, with those under 50 cm⁻¹ raised to that. The spread is that of the methods with dispersion. It isn't the whole error, since tunnelling, other paths, anharmonic motion and the other atoms' entropy are left out. None is given where a barrier is too low for the theory, or from a molecule that the method binds by under 3kT. They haven't been checked against measurements, and aren't rates of growth or etching.", "tables": [{"of": "From the gas over the saddle. It's for a free site and an ideal gas at 1 Torr, and holds while adsorbed molecules mostly desorb again. None is given where they would mostly fill the site. That saddle is only a later part's, and an earlier one may lie higher.", "rates": [{"celsius": 250, "log10_per_second": {"r²SCAN+rVV10": -5.0, "CCSD(T) on a cluster": -7.7, "HSE06-D3(BJ)": null, "rev-vdW-DF2": -5.0, "RPBE": -8.8, "ωB97M-V": -5.7}}, {"celsius": 600, "log10_per_second": {"r²SCAN+rVV10": -1.7, "CCSD(T) on a cluster": -3.3, "HSE06-D3(BJ)": -1.6, "rev-vdW-DF2": -1.7, "RPBE": -3.9, "ωB97M-V": -2.1}, "spread_in_decades": 1.7}]}, {"of": "From the path's start over the saddle. The molecule can desorb instead, so this doesn't rank gases by how readily they react. That saddle is only a later part's, and an earlier one may lie higher.", "rates": [{"celsius": 25, "log10_per_second": {"r²SCAN+rVV10": -19.0, "CCSD(T) on a cluster": -20.4, "HSE06-D3(BJ)": -20.7, "rev-vdW-DF2": -16.6, "RPBE": -17.5, "ωB97M-V": -18.5}, "spread_in_decades": 4.1}, {"celsius": 250, "log10_per_second": {"r²SCAN+rVV10": -4.9, "CCSD(T) on a cluster": -5.7, "HSE06-D3(BJ)": -5.9, "rev-vdW-DF2": -3.5, "RPBE": -4.0, "ωB97M-V": -4.6}, "spread_in_decades": 2.4}, {"celsius": 600, "log10_per_second": {"r²SCAN+rVV10": 2.7, "CCSD(T) on a cluster": 2.2, "HSE06-D3(BJ)": 2.1, "rev-vdW-DF2": 3.5, "RPBE": 3.2, "ωB97M-V": 2.9}, "spread_in_decades": 1.4}]}, {"of": "Backwards from the path's end over the saddle. The molecule can desorb instead, so this doesn't rank gases by how readily they react. That saddle is only a later part's, and an earlier one may lie higher.", "rates": [{"celsius": 25, "log10_per_second": {"r²SCAN+rVV10": -10.4, "CCSD(T) on a cluster": -14.5, "HSE06-D3(BJ)": -12.6, "rev-vdW-DF2": -9.3, "RPBE": null, "ωB97M-V": -11.5}, "spread_in_decades": 5.2}, {"celsius": 250, "log10_per_second": {"r²SCAN+rVV10": -1.0, "CCSD(T) on a cluster": -3.4, "HSE06-D3(BJ)": -2.3, "rev-vdW-DF2": -0.4, "RPBE": null, "ωB97M-V": -1.7}, "spread_in_decades": 3.0}, {"celsius": 600, "log10_per_second": {"r²SCAN+rVV10": 3.9, "CCSD(T) on a cluster": 2.5, "HSE06-D3(BJ)": 3.1, "rev-vdW-DF2": null, "RPBE": null, "ωB97M-V": 3.5}}]}]}, "notes": ["A separate search over sites and conformers found no product of this equation alone that lies more than 0.05 eV below this path's.", "The first search's path had its top at +0.67 eV from the reactants apart in r²SCAN+rVV10, and a saddle at which none of the step's bonds was clearly changing. So the search was repeated from another seed. That gave a path whose saddles and end reach +0.67 eV, and whose reaction energy, with any further reactions, is -0.32 eV. It was less sound or not clearly better, so this record gives the first. The first's reaction energy is -0.32 eV."], "states": {"about": "All of these are r²SCAN+rVV10's, unless a key names another method. An atom's number is its place in the cell, and a bonded neighbour is any atom within about 1.3 times the sum of the covalent radii, which at a saddle can be a mere contact. Energies count from the surface before the step, with any arriving gas far away. An imaginary wavenumber is from DFT's curvature along a direction that the optimiser's model gave, so its size is a lower limit. Stiff vibrations are the harmonic ones above 1300 cm⁻¹, of the atoms around the reacting bonds alone. A slab's gap and edges are those of the whole thin slab at its k-points, surface states and underside included, so they aren't the material's own. Where a molecule has no bound empty level, its LUMO is a state of its box. The dipole is the whole cell's, and is positive where its positive end is on top.", "in_order": [{"state": "the surface before the step", "is": "a minimum", "lengths_Å": {"Si85–N133": 1.73}, "stiff_vibrations_per_cm": [1536, 3418, 3525, 3624], "bonded_neighbours_Å": {"Si85": "N99 1.71, N94 1.73, N133 1.73, N79 1.73", "N133": "H139 1.01, H136 1.01, Si85 1.73"}, "bader_charges_e": {"Si85": 3.22, "N133": -1.56}, "gap_eV": {"r²SCAN+rVV10": 3.73, "HSE06-D3(BJ)": 4.21}, "band_edges_from_the_vacuum_eV": {"r²SCAN+rVV10": {"highest_filled": -4.25, "lowest_empty": -0.52}, "HSE06-D3(BJ)": {"highest_filled": -4.84, "lowest_empty": -0.63}}, "dipole_e_Å": 0.76}, {"state": "the arriving gas", "is": "a molecule of HI", "lengths_Å": {"I160–H161": 1.61}, "stiff_vibrations_per_cm": [2322], "bonded_neighbours_Å": {"I160": "H161 1.61", "H161": "I160 1.61"}, "bader_charges_e": {"I160": 0.06, "H161": -0.06}, "homo_lumo_gap_eV": {"r²SCAN+rVV10": 5.62, "HSE06-D3(BJ)": 6.19}}, {"state": "the path's start", "is": "a minimum", "energy_eV": -1.26, "lengths_Å": {"Si85–I160": 4.28, "N133–H161": 1.04, "I160–H161": 3.88, "Si85–N133": 1.82}, "stiff_vibrations_per_cm": [1372, 1543, 1631, 2631, 3093, 3440, 3502], "bonded_neighbours_Å": {"Si85": "N99 1.69, N94 1.70, N79 1.71, N133 1.82", "N133": "H139 1.02, H161 1.04, H136 1.07, Si85 1.82", "I160": "none", "H161": "N133 1.04"}, "bader_charges_e": {"Si85": 3.21, "N133": -1.45, "I160": -0.77, "H161": 0.48, "sum over the atoms from the gas": -0.29}, "gap_eV": {"r²SCAN+rVV10": 3.83, "HSE06-D3(BJ)": 4.22}, "dipole_e_Å": -0.56}, {"state": "the saddle", "is": "a saddle", "energy_eV": 0.67, "lengths_Å": {"Si85–I160": 3.6, "N133–H161": 1.01, "I160–H161": 2.82, "Si85–N133": 3.06}, "angles_deg": {"H161–I160–Si85": 56, "N133–Si85–I160": 59, "I160–H161–N133": 109, "Si85–N133–H161": 84}, "imaginary_wavenumber_per_cm": 117, "stiff_vibrations_per_cm": [1615, 1632, 3410, 3468, 3539, 3544], "bonded_neighbours_Å": {"Si85": "N99 1.66, N94 1.67, N79 1.70", "N133": "H161 1.01, H136 1.02, H139 1.02", "I160": "none", "H161": "N133 1.01"}, "bader_charges_e": {"Si85": 3.0, "N133": -1.13, "I160": -0.72, "H161": 0.4}, "gap_eV": {"r²SCAN+rVV10": 2.59, "HSE06-D3(BJ)": 3.24}, "dipole_e_Å": -0.32}, {"state": "the path's end", "is": "a minimum", "energy_eV": -0.61, "lengths_Å": {"Si85–I160": 2.57, "N133–H161": 1.02, "I160–H161": 3.87, "Si85–N133": 6.5}, "stiff_vibrations_per_cm": [1664, 1671, 3431, 3443, 3550, 3577], "bonded_neighbours_Å": {"Si85": "N99 1.69, N94 1.70, N79 1.72, I160 2.57", "N133": "H139 1.01, H136 1.01, H161 1.02", "I160": "Si85 2.57", "H161": "N133 1.02"}, "bader_charges_e": {"Si85": 3.01, "N133": -1.08, "I160": -0.65, "H161": 0.38}, "gap_eV": {"r²SCAN+rVV10": 3.81, "HSE06-D3(BJ)": 4.31}, "dipole_e_Å": 0.54}, {"state": "the surface after the step", "is": "a minimum", "lengths_Å": {"Si85–I160": 2.55}, "stiff_vibrations_per_cm": [3426], "bonded_neighbours_Å": {"Si85": "N99 1.69, N94 1.71, N79 1.72, I160 2.55", "I160": "Si85 2.55"}, "bader_charges_e": {"Si85": 3.02, "I160": -0.65}, "gap_eV": {"r²SCAN+rVV10": 3.97, "HSE06-D3(BJ)": 4.48}, "band_edges_from_the_vacuum_eV": {"r²SCAN+rVV10": {"highest_filled": -4.66, "lowest_empty": -0.69}, "HSE06-D3(BJ)": {"highest_filled": -5.25, "lowest_empty": -0.77}}, "dipole_e_Å": 0.42}, {"state": "the leaving gas", "is": "a molecule of NH₃", "lengths_Å": {"N133–H161": 1.01}, "stiff_vibrations_per_cm": [1669, 1669, 3474, 3591, 3592], "bonded_neighbours_Å": {"N133": "H136 1.01, H161 1.01, H139 1.01", "H161": "N133 1.01"}, "bader_charges_e": {"N133": -1.05, "H161": 0.35}, "homo_lumo_gap_eV": {"r²SCAN+rVV10": 6.23, "HSE06-D3(BJ)": 6.76}}]}, "structures": {"about": "Positions in Å of the reacting groups and the atoms that hold them, with the vacuum along +z. The minima and saddles are r²SCAN+rVV10's. The slab is periodic in its plane, so two bonded atoms may be printed a cell apart.", "the path's start": "N79 1.97 1.38 11.54; Si85 1.54 2.27 12.94; N94 2.20 3.81 13.17; N99 -0.15 2.38 12.94; N133 1.98 1.29 14.41; H136 1.39 1.58 15.25; H139 2.96 1.39 14.67; I160 0.11 2.37 16.97; H161 1.82 0.29 14.17", "the saddle": "N79 1.97 1.39 11.56; Si85 1.50 2.32 12.89; N94 2.20 3.80 13.19; N99 -0.17 2.38 12.94; N133 3.26 0.85 14.91; H136 3.38 1.48 15.70; H139 4.04 0.18 14.90; I160 0.61 2.13 16.37; H161 2.41 0.35 15.13", "the path's end": "N79 1.96 1.38 11.57; Si85 1.52 2.26 12.98; N94 2.19 3.81 13.14; N99 -0.16 2.41 12.94; N133 5.95 -0.79 16.64; H136 5.65 -0.08 17.30; H139 5.98 -1.66 17.16; I160 2.04 1.27 15.29; H161 5.19 -0.88 15.97"}, "notes_on_the_results": {"doubts": ["At the path's start I160–H161 parted already. No saddle was located for that, and one may lie higher.", "At the saddle none of the step's own bonds is clearly forming or breaking: each is either well beyond a bond's length or little changed by the unstable mode, in which H139 moves most. So it's either a very loose saddle or that of another motion on the way, such as a group's turning. Values that rest on it are this path's, and a better path may lie lower."]}, "run_times": ["search for the step's paths with the learned potential PET-MAD and D3(BJ), 2 runs (161 atoms): 3,020 to 3,874 s each on 16 vCPUs (AMD EPYC).", "starts for a second search with the learned potential PET-MAD and D3(BJ), 2 runs (161 atoms): 609 to 624 s each on 8 vCPUs (AMD EPYC).", "searches for saddles and their ends with a learned potential, and not DFT, 2 runs (161 atoms): 40 to 58 s each on one shared H100.", "single points on a second search's paths with the learned potential PET-MAD and D3(BJ), 2 runs (161 atoms): 356 to 409 s each on 4 vCPUs (AMD EPYC).", "r²SCAN+rVV10 relaxation, with the learned potential PET-MAD choosing the steps, 8 runs (157 to 161 atoms): 47 to 167 s each on 16 vCPUs (AMD EPYC, Intel Xeon).", "r²SCAN+rVV10 single point, with a search for lower electronic states, 14 runs (157 to 161 atoms): 54 to 131 s each on 16 vCPUs (AMD EPYC, Intel Xeon).", "r²SCAN+rVV10 relaxation of a molecule in the DFT code, with the learned potential PET-MAD choosing the steps, 4 runs (2 to 4 atoms): 13 to 32 s each on 8 vCPUs (AMD EPYC, Intel Xeon).", "r²SCAN+rVV10 single point of a molecule in the DFT code, with a search for lower electronic states, 4 runs (2 to 4 atoms): 13 to 24 s each on 8 vCPUs (AMD EPYC, Intel Xeon).", "r²SCAN+rVV10 search for saddles and their ends in the DFT code, with the learned potential PET-MAD choosing the steps, 6 runs (161 atoms): 252 to 981 s each on 16 vCPUs (AMD EPYC, Intel Xeon).", "search for the lowest product with the learned potential PET-MAD and D3(BJ) (161 atoms): 480 s on 16 vCPUs (AMD EPYC).", "first guesses at the step's saddles with the learned potential PET-MAD and D3(BJ) (161 atoms): 350 s on 16 vCPUs (Intel Xeon).", "relaxations with a learned potential, and not DFT (157 atoms): 22 s on one shared H100.", "checks of the proposed structures with the learned potential PET-MAD and D3(BJ) (161 atoms): 46 s on 8 vCPUs (AMD EPYC).", "rev-vdW-DF2 single point of a molecule in the DFT code, with a search for lower electronic states, 3 runs (2 to 4 atoms): 12 to 24 s each on 8 vCPUs (AMD EPYC, Intel Xeon).", "RPBE single point of a molecule in the DFT code, with a search for lower electronic states, 3 runs (2 to 4 atoms): 9 to 15 s each on 8 vCPUs (AMD EPYC).", "HSE06-D3(BJ) single point of a molecule in the DFT code, with a search for lower electronic states, 3 runs (2 to 4 atoms): 14 to 24 s each on 8 vCPUs (AMD EPYC).", "ωB97M-V single point of a molecule in the DFT code, with a search for lower electronic states, 3 runs (2 to 4 atoms): 41 to 76 s each on 8 vCPUs (AMD EPYC, Intel Xeon).", "rev-vdW-DF2 single point, with a search for lower electronic states (159 atoms): 50 s on 16 vCPUs (AMD EPYC).", "RPBE single point, with a search for lower electronic states (159 atoms): 25 s on 16 vCPUs (Intel Xeon).", "HSE06-D3(BJ) single point, with a search for lower electronic states (159 atoms): 14 s on one H200.", "ωB97M-V single point, with a search for lower electronic states (159 atoms): 24 s on one H100.", "rev-vdW-DF2 single points on 4 structures in the DFT code, with a search for lower electronic states, 2 runs (161 atoms): 202 to 296 s each on 16 vCPUs (AMD EPYC, Intel Xeon).", "RPBE single points on 4 structures in the DFT code, with a search for lower electronic states, 2 runs (161 atoms): 137 to 366 s each on 16 vCPUs (Intel Xeon).", "HSE06-D3(BJ) single points on 4 structures in the DFT code, with a search for lower electronic states, 2 runs (161 atoms): 45 to 65 s each on one H200.", "ωB97M-V single points on 4 structures in the DFT code, with a search for lower electronic states, 2 runs (161 atoms): 99 to 116 s each on one H200.", "r²SCAN+rVV10 force constants by finite differences in the DFT code, 9 runs (157 to 161 atoms): 328 to 1,011 s each on 16 vCPUs (AMD EPYC, Intel Xeon).", "r²SCAN+rVV10 force constants by finite differences in the DFT code, 3 runs (2 to 4 atoms): 43 to 79 s each on 8 vCPUs (AMD EPYC, Intel Xeon).", "search for adsorbed complexes with the learned potential PET-MAD and D3(BJ), 2 runs (161 atoms): 840 to 958 s each on 16 vCPUs (AMD EPYC).", "single points of a molecule or a capped cluster in HSE06-D3(BJ), ωB97M-V, r²SCAN+rVV10, in a triple-zeta basis, in the DFT code, 7 runs (2 to 15 atoms): 5 to 11 s each on 8 vCPUs (AMD EPYC, Intel Xeon).", "CCSD(T) of a molecule or a capped cluster in a triple-zeta basis, with MP2 in a quadruple-zeta one, in the DFT code, 3 runs (2 to 13 atoms): 6 to 64 s each on 8 vCPUs (AMD EPYC).", "CCSD(T) of a molecule or a capped cluster in a triple-zeta basis, with MP2 in a quadruple-zeta one, in the DFT code, 4 runs (11 to 15 atoms): 33 to 48 s each on 16 vCPUs (AMD EPYC, Intel Xeon)."]}